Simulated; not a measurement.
{"formula": "V3Si", "space_group": "Pm-3n", "property": "shifts of the vibrations at Γ with pressure", "method": {"name": "harmonic modes at Γ, from force constants by displacements in r²SCAN, in cells with 2% less and more volume, with the shape and atoms relaxed, in the same magnetic order", "program": "The DFT code, with our own scripts for the modes and their slopes", "known_error": "In our only test on a metal, Sb, the slope was nearly twice the measured one, while in 14 insulators without moments, half of 62 measured slopes, all under 10 cm⁻¹ per GPa, were met within 0.4."}, "notes": ["A Grüneisen parameter is −d ln ν/d ln V, and a slope is that times the frequency over the bulk modulus, both at zero pressure and 0 K.", "In our tests, two codes' Grüneisen parameters differed by up to 0.15 for lines above 170 cm⁻¹, and mostly by up to 0.4 for those from 90 to 150, and none under 90 was compared. For a line near 90 cm⁻¹ that pressure softens fast, they were −5.9 and −4.4.", "The k-points can move a metal's low modes far: in our tests a denser mesh raised one by half in one metal, and made a large imaginary one real in another."], "caution": "Some of these results are doubtful; see the notes after them.", "values": {"highest_mode_slope_cm-1_per_GPa": 3.5, "highest_mode_gruneisen_parameter": 2.05, "least_gruneisen_parameter_of_modes_from_50_cm-1": 1.16, "modes": [{"frequency_cm-1": 138, "symmetry": "T1g", "allowed_in": "neither Raman nor infrared", "gruneisen_parameter": 2.0, "slope_cm-1_per_GPa": 1.4, "kinetic_energy_and_motion": "V 100%"}, {"frequency_cm-1": 175, "symmetry": "T2g", "allowed_in": "Raman", "gruneisen_parameter": 1.93, "slope_cm-1_per_GPa": 1.6, "kinetic_energy_and_motion": "V 100%"}, {"frequency_cm-1": 178, "symmetry": "A2g", "allowed_in": "neither Raman nor infrared", "gruneisen_parameter": 1.76, "slope_cm-1_per_GPa": 1.5, "kinetic_energy_and_motion": "V 100%"}, {"frequency_cm-1": 191, "symmetry": "T2u", "allowed_in": "neither Raman nor infrared", "gruneisen_parameter": 1.65, "slope_cm-1_per_GPa": 1.5, "kinetic_energy_and_motion": "V 75%, Si 25%"}, {"frequency_cm-1": 231, "symmetry": "T1u", "allowed_in": "infrared", "gruneisen_parameter": 1.16, "slope_cm-1_per_GPa": 1.3, "kinetic_energy_and_motion": "V 95%"}, {"frequency_cm-1": 246, "symmetry": "Eg", "allowed_in": "Raman", "gruneisen_parameter": 1.66, "slope_cm-1_per_GPa": 2.0, "kinetic_energy_and_motion": "V 100%"}, {"frequency_cm-1": 342, "symmetry": "T1u", "allowed_in": "infrared", "gruneisen_parameter": 1.79, "slope_cm-1_per_GPa": 3.0, "kinetic_energy_and_motion": "Si 79%, V 21%; stretches V–Si"}, {"frequency_cm-1": 348, "symmetry": "T2u", "allowed_in": "neither Raman nor infrared", "gruneisen_parameter": 2.05, "slope_cm-1_per_GPa": 3.5, "kinetic_energy_and_motion": "Si 75%, V 25%; stretches V–Si"}], "bulk_modulus_GPa": 205}, "measured": ["Measured: bulk modulus 176 GPa (300 K).", "Measured: bulk modulus 176.37 GPa (298 K, adiabatic)."], "structure": {"cell": {"a": 4.677}, "sites": [["V", "6c", 0.25, 0, 0.5], ["Si", "2a", 0, 0, 0]], "relaxed_in": "r²SCAN", "starting_structure": "a measured one from the Crystallography Open Database"}, "ground_state": {"method": "r²SCAN", "program": "dft", "energy_above_hull_meV_per_atom": 0, "magnetic_order": "ferromagnetic", "kind_of_order_is_decided_in_this_method": false}, "notes_on_the_results": {"notes": ["If it's really a metal, free electrons largely hide the infrared lines.", "A separate calculation of its harmonic spectrum, by frozen waves, found no imaginary mode at its own wavevectors.", "The remaining notes are on the crystal's structure and ground state.", "The magnetic order is undecided, since the lowest states are too close to rank with confidence. DFT often gives a metal weak moments that the real one lacks, so this one's may not be real."]}, "run_times": {"this_property": ["r²SCAN relaxation in a fixed cell, 3 runs (8 atoms, 864 k-points, spin-polarised, 1 step): 10 to 13 s each on 16 vCPUs (AMD EPYC), summing to 36 s.", "r²SCAN finite-difference Γ-point phonons with their ground state, 3 runs (8 atoms, 864 k-points, spin-polarised): 87 s to 3.3 min each on 16 vCPUs (AMD EPYC), summing to 7.5 min.", "Together these used 2.2 vCPU-hours."]}}